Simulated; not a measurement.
{"series": "Ions by the loss of F from AlFIₙ, in the gas", "what_changes": "the number of I ligands, n", "about": "These values are gathered from the members' own records, and the series may have further members that aren't given here. A pair of members is compared in the methods that have both. The methods disagree on it if two put it in opposite orders, each by more than any stated margin, and it's otherwise too close to tell if one is within that margin. Signs are counted likewise. A percentage is null where the mean size is within the margin. Agreement between methods doesn't show that they're right.", "quantities": [{"quantity": "the threshold at 0 K of dissociative attachment, with the electron on what is lost, in eV", "methods_and_checks": ["A threshold is the least energy that an electron has to bring for the parts at rest, with no barrier or resonance calculated, and a negative one means that the step gives out energy. Single points in PySCF, in a triple-zeta basis with diffuse functions (quadruple zeta for CCSD(T)), on ωB97X-D3(BJ) structures, with a shared spin–orbit shift and, unless the value is vertical, zero-point energy. A member may never have been made. Each ion has the lowest form that any start reached. Other isomers weren't searched for, and may lie lower. Thresholds of attachment aren't checked against measurements."], "members": [{"member": "e⁻ + AlF → Al + F⁻", "ωB97M-V": 3.68, "PBE0-D3(BJ)": 3.48, "r²SCAN-D4": 3.54, "B2GP-PLYP-D3(BJ)": 3.54, "CCSD(T)": 3.61}, {"member": "e⁻ + AlFI → AlI + F⁻", "ωB97M-V": 1.2, "PBE0-D3(BJ)": 1.45, "r²SCAN-D4": 1.68, "B2GP-PLYP-D3(BJ)": 1.35, "CCSD(T)": 1.37}, {"member": "e⁻ + AlFI2 → AlI2 + F⁻", "ωB97M-V": 3.13, "PBE0-D3(BJ)": 2.95, "r²SCAN-D4": 3.02, "B2GP-PLYP-D3(BJ)": 3.03, "CCSD(T)": 3.17}], "agreement": {"margin": 0.05, "all methods": {"on_each_member's_sign": {"agree": 3, "disagree": 0}, "on_each_pair's_order": {"agree": 3, "disagree": 0}}, "PBE0-D3(BJ) against ωB97M-V": {"on_each_member's_sign": {"agree": 3, "disagree": 0}, "on_each_pair's_order": {"agree": 3, "disagree": 0}, "mean_difference": -0.0433, "mean_absolute_difference_as_percent_of_the_mean_size": 7.9, "mean_absolute_difference_in_changes_between_members_as_percent_of_their_mean_size": 18.1}, "r²SCAN-D4 against ωB97M-V": {"on_each_member's_sign": {"agree": 3, "disagree": 0}, "on_each_pair's_order": {"agree": 3, "disagree": 0}, "mean_difference": 0.0767, "mean_absolute_difference_as_percent_of_the_mean_size": 9.1, "mean_absolute_difference_in_changes_between_members_as_percent_of_their_mean_size": 25.0}, "B2GP-PLYP-D3(BJ) against ωB97M-V": {"on_each_member's_sign": {"agree": 3, "disagree": 0}, "on_each_pair's_order": {"agree": 3, "disagree": 0}, "mean_difference": -0.03, "mean_absolute_difference_as_percent_of_the_mean_size": 4.9, "mean_absolute_difference_in_changes_between_members_as_percent_of_their_mean_size": 11.7}, "CCSD(T) against ωB97M-V": {"on_each_member's_sign": {"agree": 3, "disagree": 0}, "on_each_pair's_order": {"agree": 3, "disagree": 0}, "mean_difference": 0.0467, "mean_absolute_difference_as_percent_of_the_mean_size": 3.5, "mean_absolute_difference_in_changes_between_members_as_percent_of_their_mean_size": 9.7}}}, {"quantity": "the threshold at 0 K of dissociative ionisation, in eV", "methods_and_checks": ["A threshold is the least energy that an electron has to bring for the parts at rest, with no barrier or resonance calculated, and a negative one means that the step gives out energy. Single points in PySCF, in a triple-zeta basis with diffuse functions (quadruple zeta for CCSD(T)), on ωB97X-D3(BJ) structures, with a shared spin–orbit shift and, unless the value is vertical, zero-point energy. A member may never have been made. Each ion has the lowest form that any start reached. Other isomers weren't searched for, and may lie lower. The check that follows covers only the members that are marked as within it. On 16 measured thresholds of dissociative ionisation (of halomethanes, three hydrides and three carbonyls), ωB97M-V is off by a mean of 0.25 eV (2.1%), which passes the limit of 3% that was set beforehand, as do its trends."], "members": [{"member": "e⁻ + AlF → Al⁺ + F + 2 e⁻", "ωB97M-V": 12.67, "PBE0-D3(BJ)": 12.79, "r²SCAN-D4": 12.98, "B2GP-PLYP-D3(BJ)": 12.77, "CCSD(T)": 12.92}, {"member": "e⁻ + AlFI → AlI⁺ + F + 2 e⁻", "ωB97M-V": 13.3, "PBE0-D3(BJ)": 13.3, "r²SCAN-D4": 13.47, "B2GP-PLYP-D3(BJ)": 13.32, "CCSD(T)": 13.44}, {"member": "e⁻ + AlFI2 → AlI2⁺ + F + 2 e⁻", "ωB97M-V": 13.61, "PBE0-D3(BJ)": 13.44, "r²SCAN-D4": 13.61, "B2GP-PLYP-D3(BJ)": 13.5, "CCSD(T)": 13.66}], "agreement": {"margin": 0.05, "all methods": {"on_each_member's_sign": {"agree": 3, "disagree": 0}, "on_each_pair's_order": {"agree": 3, "disagree": 0}}, "PBE0-D3(BJ) against ωB97M-V": {"on_each_member's_sign": {"agree": 3, "disagree": 0}, "on_each_pair's_order": {"agree": 3, "disagree": 0}, "mean_difference": -0.0167, "mean_absolute_difference_as_percent_of_the_mean_size": 0.7, "mean_absolute_difference_in_changes_between_members_as_percent_of_their_mean_size": 30.9}, "r²SCAN-D4 against ωB97M-V": {"on_each_member's_sign": {"agree": 3, "disagree": 0}, "on_each_pair's_order": {"agree": 3, "disagree": 0}, "mean_difference": 0.16, "mean_absolute_difference_as_percent_of_the_mean_size": 1.2, "mean_absolute_difference_in_changes_between_members_as_percent_of_their_mean_size": 33.0}, "B2GP-PLYP-D3(BJ) against ωB97M-V": {"on_each_member's_sign": {"agree": 3, "disagree": 0}, "on_each_pair's_order": {"agree": 3, "disagree": 0}, "mean_difference": 0.00333, "mean_absolute_difference_as_percent_of_the_mean_size": 0.6, "mean_absolute_difference_in_changes_between_members_as_percent_of_their_mean_size": 22.3}, "CCSD(T) against ωB97M-V": {"on_each_member's_sign": {"agree": 3, "disagree": 0}, "on_each_pair's_order": {"agree": 3, "disagree": 0}, "mean_difference": 0.147, "mean_absolute_difference_as_percent_of_the_mean_size": 1.1, "mean_absolute_difference_in_changes_between_members_as_percent_of_their_mean_size": 21.3}}}, {"quantity": "the threshold at 0 K of dissociative attachment, with the electron on what remains, in eV", "methods_and_checks": ["A threshold is the least energy that an electron has to bring for the parts at rest, with no barrier or resonance calculated, and a negative one means that the step gives out energy. Single points in PySCF, in a triple-zeta basis with diffuse functions (quadruple zeta for CCSD(T)), on ωB97X-D3(BJ) structures, with a shared spin–orbit shift and, unless the value is vertical, zero-point energy. A member may never have been made. Each ion has the lowest form that any start reached. Other isomers weren't searched for, and may lie lower. Thresholds of attachment aren't checked against measurements."], "members": [{"member": "e⁻ + AlF → Al⁻ + F", "ωB97M-V": 6.69, "PBE0-D3(BJ)": 6.2, "r²SCAN-D4": 6.24, "B2GP-PLYP-D3(BJ)": 6.59, "CCSD(T)": 6.52}, {"member": "e⁻ + AlFI → AlI⁻ + F", "ωB97M-V": 4.18, "PBE0-D3(BJ)": 4.08, "r²SCAN-D4": 4.33, "B2GP-PLYP-D3(BJ)": 4.28, "CCSD(T)": 4.23}, {"member": "e⁻ + AlFI2 → AlI2⁻ + F", "ωB97M-V": 3.7, "PBE0-D3(BJ)": 3.63, "r²SCAN-D4": 3.9, "B2GP-PLYP-D3(BJ)": 3.84, "CCSD(T)": 3.86}], "agreement": {"margin": 0.05, "all methods": {"on_each_member's_sign": {"agree": 3, "disagree": 0}, "on_each_pair's_order": {"agree": 3, "disagree": 0}}, "PBE0-D3(BJ) against ωB97M-V": {"on_each_member's_sign": {"agree": 3, "disagree": 0}, "on_each_pair's_order": {"agree": 3, "disagree": 0}, "mean_difference": -0.22, "mean_absolute_difference_as_percent_of_the_mean_size": 4.5, "mean_absolute_difference_in_changes_between_members_as_percent_of_their_mean_size": 14.0}, "r²SCAN-D4 against ωB97M-V": {"on_each_member's_sign": {"agree": 3, "disagree": 0}, "on_each_pair's_order": {"agree": 3, "disagree": 0}, "mean_difference": -0.0333, "mean_absolute_difference_as_percent_of_the_mean_size": 5.5, "mean_absolute_difference_in_changes_between_members_as_percent_of_their_mean_size": 21.7}, "B2GP-PLYP-D3(BJ) against ωB97M-V": {"on_each_member's_sign": {"agree": 3, "disagree": 0}, "on_each_pair's_order": {"agree": 3, "disagree": 0}, "mean_difference": 0.0467, "mean_absolute_difference_as_percent_of_the_mean_size": 2.3, "mean_absolute_difference_in_changes_between_members_as_percent_of_their_mean_size": 8.0}, "CCSD(T) against ωB97M-V": {"on_each_member's_sign": {"agree": 3, "disagree": 0}, "on_each_pair's_order": {"agree": 3, "disagree": 0}, "mean_difference": 0.0133, "mean_absolute_difference_as_percent_of_the_mean_size": 2.6, "mean_absolute_difference_in_changes_between_members_as_percent_of_their_mean_size": 11.0}}}]}